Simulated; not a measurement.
{"formula": "CaGa2Al2", "space_group": "I4/mmm", "property": "plasma frequency and Fermi velocity", "method": {"name": "r²SCAN", "program": "The DFT code and BoltzTraP2 26.3.1", "known_error": "In our tests on 28 metals, its plasma frequencies missed the measured ones by 13% in the median and were mostly too high, most of all in the magnets Fe and FeSn, at 1.7 and 2.6 times the measured."}, "notes": ["BoltzTraP2 interpolated the bands from 1237 irreducible k-points. The sums over the Fermi surface are at 300 K, without spin–orbit coupling. The plasma frequency is Drude's, unscreened. All electrons are taken to have one mean free path λ, which isn't calculated. Correlations that make electrons heavier are left out."], "caution": "Some of these results are doubtful; see the notes after them.", "structure": {"cell": {"a": 4.234, "c": 10.99}, "sites": [["Ca", "2a", 0, 0, 0], ["Ga", "4e", 0, 0, 0.3876], ["Al", "4d", 0, 0.5, 0.25]], "relaxed_in": "r²SCAN", "starting_structure": "a measured one from the Crystallography Open Database"}, "values": {"plasma_frequency_eV": 4.52, "rms_fermi_velocity_1e5_m_per_s": 7.11, "resistivity_times_mean_free_path_1e-16_ohm_m2": 19.2, "lowest_plasma_frequency_eV": 3.06, "highest_plasma_frequency_eV": 5.1, "resistivity_times_mean_free_path_along_best_axis_1e-16_ohm_m2": 15.9, "resistivity_times_mean_free_path_along_worst_axis_1e-16_ohm_m2": 32.7}, "ground_state": {"method": "r²SCAN", "program": "dft", "energy_above_hull_meV_per_atom": 0, "magnetic_order": "none"}, "notes_on_the_results": {"notes": ["The plasma frequency is 5.10 eV in the ab plane and 3.06 along c, with a root mean square of 4.52.", "The resistivity times λ is 15.9 × 10⁻¹⁶ Ω m² in the ab plane and 32.7 along c, with a harmonic mean of 19.2.", "These figures aren't quite converged: between the two densest k-meshes that were used, the lowest, the middle and the highest plasma frequency differ by 0.15, 0.26 and 0.26 eV, and their root mean square by 5%."]}, "run_times": {"this_property": ["r²SCAN single point with band energies, 5 runs (5 atoms, 512 k-points): from 8 s (bands at 89 k-points) to 14 s (bands at 320 k-points) on 4 vCPUs (Intel Xeon), summing to 59 s.", "r²SCAN single point with band energies, 2 runs (5 atoms, 512 k-points): 8 s (bands at 525 k-points) and 14 s (bands at 1,237 k-points) on 16 vCPUs (AMD EPYC).", "BoltzTraP2, band interpolation and Boltzmann transport, 4 runs (5 atoms, 5 bands): from 11 s (187 irreducible k-points) to 18 s (1,237 irreducible k-points) on 4 vCPUs (AMD EPYC), summing to 53 s.", "Together these used 13 vCPU-minutes."]}}